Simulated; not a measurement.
{"series": "Films of PdAl (space group Pm-3m) with diffuse faces", "what_changes": "the face and the current's direction", "about": "These values are gathered from the members' own records, and the series may have further members that aren't given here. A pair of members is compared in the methods that have both. The methods disagree on it if two put it in opposite orders, each by more than any stated margin, and it's otherwise too close to tell if one is within that margin. Signs are counted likewise. A percentage is null where the mean size is within the margin. Agreement between methods doesn't show that they're right.", "quantities": [{"quantity": "the resistivity at 10 nm and 295 K, in µΩ cm", "methods_and_checks": ["Plane-wave PAW DFT, on perfect crystals, each at its functional's own 0 K lattice. Each film or square line is a flawless single crystal at 295 K, with the bulk's bands, and with walls that are assumed to scatter every electron diffusely. Grain boundaries, liners, surface states and confinement are left out, so the narrowest widths only show that model's limit. It's solved in the relaxation-time approximation, in which each state takes the transport time of the nearest patch of the Fermi surface in the bulk's full Boltzmann solution for scattering by phonons. A mean is over 192 evenly spread orientations, as for long grains in series. This model passed its lab check on elemental metals' films. With diffuse faces the main method differed from 16 measured rises in resistivity of thin single-crystal films, of 6 elemental metals and nearly all from one laboratory, by 39% on average (12 too low), where our limit for passing is 50%, and gave about half of the one magnet's. It differed from 12 less certain values by a factor of 1.5 on average. An earlier study of this model missed a stricter limit on more films. Lines are unchecked. No compound has a firm check. The indices count a conventional cell whose a, b and c are 3.05, 3.05 and 3.05 Å."], "members": [{"member": "(001), with the current along [100]", "r²SCAN": 12.7, "PBEsol": 13.2, "RPBE": 13.9, "r²SCAN with spin–orbit coupling": 12.8}, {"member": "(001), with the current at right angles to [100]", "r²SCAN": 12.7, "PBEsol": 13.2, "RPBE": 13.9, "r²SCAN with spin–orbit coupling": 12.8}, {"member": "(110), with the current along [001]", "r²SCAN": 11.5, "PBEsol": 12.0, "RPBE": 12.6, "r²SCAN with spin–orbit coupling": 11.7}, {"member": "(110), with the current at right angles to [001]", "r²SCAN": 10.9, "PBEsol": 11.4, "RPBE": 12.1, "r²SCAN with spin–orbit coupling": 11.2}, {"member": "(111), with the current along [10-1]", "r²SCAN": 11.7, "PBEsol": 12.2, "RPBE": 12.9, "r²SCAN with spin–orbit coupling": 12.0}, {"member": "(111), with the current at right angles to [10-1]", "r²SCAN": 11.7, "PBEsol": 12.2, "RPBE": 12.9, "r²SCAN with spin–orbit coupling": 12.0}], "agreement": {"margin": 0.1, "all methods": {"on_each_member's_sign": {"agree": 6, "disagree": 0}, "on_each_pair's_order": {"agree": 13, "disagree": 0, "too_close_to_tell": 2}}, "PBEsol against r²SCAN": {"on_each_member's_sign": {"agree": 6, "disagree": 0}, "on_each_pair's_order": {"agree": 13, "disagree": 0, "too_close_to_tell": 2}, "mean_difference": 0.5, "mean_absolute_difference_as_percent_of_the_mean_size": 4.2, "mean_absolute_difference_in_changes_between_members_as_percent_of_their_mean_size": 0.0}, "RPBE against r²SCAN": {"on_each_member's_sign": {"agree": 6, "disagree": 0}, "on_each_pair's_order": {"agree": 13, "disagree": 0, "too_close_to_tell": 2}, "mean_difference": 1.18, "mean_absolute_difference_as_percent_of_the_mean_size": 10.0, "mean_absolute_difference_in_changes_between_members_as_percent_of_their_mean_size": 4.0}, "r²SCAN with spin–orbit coupling against r²SCAN": {"on_each_member's_sign": {"agree": 6, "disagree": 0}, "on_each_pair's_order": {"agree": 13, "disagree": 0, "too_close_to_tell": 2}, "mean_difference": 0.217, "mean_absolute_difference_as_percent_of_the_mean_size": 1.8, "mean_absolute_difference_in_changes_between_members_as_percent_of_their_mean_size": 13.5}}}]}